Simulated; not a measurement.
{"formula": "Cs3LaPm2S6", "space_group": "C2/m", "property": "orbital make-up of the electronic states", "method": {"name": "r²SCAN+rVV10, with Löwdin's projections of the states", "program": "our DFT code", "known_error": "In our tests on 61 crystals, our DFT code and VASP agreed within 0.05 eV on a centre and 1 point on a share nine times in ten, but another choice of orbitals often changes a share by 10 to 60% of itself, and typically moves a centre by 0.1 eV, or by 0.3 for an early metal's d and 0.7 for a metal's p."}, "notes": ["Our DFT code projects the states on free atoms' orbitals, made orthogonal by Löwdin's method, and our own script averages over energy, so counts and shares are approximate.", "A shell's centre is the mean energy of the middle 80% of its filled states, over all its element's atoms, and its marks are the means around their 10% and 90% points. Its count includes its share of the bonds, so a formally empty shell has one too.", "Energies are from the valence-band top, and states are counted down to −12 eV, or −17 for Cs 5p, La 5d, Pm 5d and S 3p. A shell may have gaps between its marks, so its centre is a mean and needn't be a level. Weight in a distant band can pull a mark far out, and the centre too.", "The shares of the highest filled and the lowest empty state are means over any states that are degenerate with them. Those within 0.3 eV can differ, since a flatter band nearby can outweigh that state.", "The rest of the states lies in shells that aren't named, such as most elements' outer s, or in no orbital, as between the atoms. Most metals' empty p shells aren't projected on, so their neighbours' counts and shares take in part of that weight.", "The empty d shell of Cs isn't projected on, so the other atoms' shares take in part of that weight.", "The d shells of La and Pm are wide enough to take in part of the neighbours' states, so their weight in the filled states can be too high.", "The f shell of La is empty in the free atom, so its count is mixed in from other states, and its weight in the filled states depends much on the projection.", "These states are calculated without spin–orbit coupling, which would split Cs 5p.", "The remaining notes are on the crystal's structure and ground state.", "Pm is calculated as trivalent, with its 4f electrons held in the core, so their moment and levels are left out. Its PAW file is pslibrary's, regenerated with an added f projector that was set by agreement with VASP.", "The gap in r²SCAN+rVV10 is usually too narrow, but the 4f levels that are left out, above all Pr's and Tb's, can really lie inside a wide gap, and make the real one narrower still."], "values": {"filled_shells": {"Cs 5p": {"electrons_per_atom": 6.0, "centre_eV": -7.71, "lower_mark_eV": -8.2, "upper_mark_eV": -7.5}, "La 5d": {"electrons_per_atom": 1.7, "centre_eV": null, "lower_mark_eV": null, "upper_mark_eV": -0.8}, "La 4f": {"electrons_per_atom": 0.2, "centre_eV": -0.64, "lower_mark_eV": -3.8, "upper_mark_eV": -0.2}, "Pm 5d": {"electrons_per_atom": 1.8, "centre_eV": null, "lower_mark_eV": null, "upper_mark_eV": -0.8}, "S 3p": {"electrons_per_atom": 4.9, "centre_eV": -1.1, "lower_mark_eV": -2.0, "upper_mark_eV": -0.3}}, "shares_within_0.3_eV_of_the_valence_band_top_percent": {"S 3p": 93, "La 4f": 2, "Pm 5d": 1, "La 5d": 1, "the rest": 4}, "shares_within_0.3_eV_of_the_conduction_band_bottom_percent": {"Pm 5d": 42, "La 5d": 21, "S 3p": 7, "La 4f": 1, "the rest": 29}, "shares_of_the_highest_filled_state_percent": {"S 3p": 95, "La 4f": 3, "the rest": 2}, "shares_of_the_lowest_empty_state_percent": {"Pm 5d": 42, "La 5d": 22, "S 3p": 5, "the rest": 31}}, "structure": {"cell": {"a": 7.309, "b": 12.659, "c": 8.404, "beta": 106.85}, "sites": [["Cs", "2a", 0, 0, 0], ["Cs", "4g", 0, 0.3341, 0], ["La", "2d", 0, 0.5, 0.5], ["Pm", "4h", 0, 0.1667, 0.5], ["S", "4i", 0.2234, 0, 0.6878], ["S", "8j", 0.2324, 0.3304, 0.6882]], "relaxed_in": "r²SCAN+rVV10", "starting_structure": "a calculated one from the Alexandria database"}, "ground_state": {"method": "r²SCAN+rVV10", "program": "our DFT code", "energy_above_hull_meV_per_atom": 3, "magnetic_order_without_4f_moments": "none"}, "notes_on_the_results": {"notes": ["Part of La 5d lies far down, among the s bands, which pull its lower mark down to −10.9 eV, and can pull its centre too, which comes out at −2.50 eV, so neither is given as a value.", "Part of Pm 5d lies far down, among the s bands, which pull its lower mark down to −10.6 eV, and can pull its centre too, which comes out at −2.38 eV, so neither is given as a value.", "The highest energy at which Cs 5p holds most of the states is −7.36 eV, and the next band begins 4.80 eV above that."]}, "run_times": {"this_property": ["Our DFT code, r²SCAN+rVV10 single point with density of states (12 atoms, 48 k-points, 567-point k-mesh for the density of states): 43 s on 16 vCPUs (Intel Xeon)."]}}